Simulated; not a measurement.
{"formula": "Li2TaNbO6", "space_group": "R3", "property": "core-level binding energy in X-ray photoemission", "of": {"line": "Ta 4f7/2"}, "method": {"name": "HSE06 without the valence electrons' spin–orbit coupling, with a core electron taken out of one atom in a supercell of 80 atoms, and the valence electrons relaxed (ΔSCF)", "program": "dft", "known_error": "In our tests without moments, this calculation in HSE06 put 15 measured lines of elements past Ti too low by 0.4 to 2.8 eV, so only differences between one element's crystals should be set against measurements."}, "notes": ["The hole leaves the supercell charged. The DFT code adds 0.46 eV for its periodic images, with the electrons' permittivity of 4.7 to 4.8 that it gives in r²SCAN.", "Counted from the valence band's top, an energy tells as much of that top as of the atom's charge, and a spectrum that is counted from the Fermi level would lie higher.", "By the DFT code's own estimate, its PAW data for the atom with the hole could move these energies by up to 0.25 eV.", "The energies are the calculation's own, with no measured line to set their scale. In the supercell, the DFT code's search for a lower state of the electrons was off. Satellites, vibrations and surfaces are left out.", "The remaining notes are on the crystal's structure and ground state.", "In a wide-gap oxide of Ti, V, Nb, Ta, Mo or W, the gap in r²SCAN is typically 0 to 15% below the measured edge of absorption, by our tests."], "structure": {"cell": {"a": 5.136, "c": 13.84}, "sites": [["Li", "3a", 0, 0, 0], ["Li", "3a", 0, 0, 0.4965], ["Ta", "3a", 0, 0, 0.7152], ["Nb", "3a", 0, 0, 0.2159], ["O", "9b", 0.0456, 0.3437, 0.7814], ["O", "9b", 0.0466, 0.7029, 0.2817]], "relaxed_in": "r²SCAN", "starting_structure": "an ordered model of a disordered alloy, made by putting other elements into a structure from the Materials Project or the Crystallography Open Database and relaxing it with the learned potential PET-OMat"}, "values": {"binding_energy_from_the_valence_band_top_eV": 22.29, "counted_from": "the valence band's top"}, "ground_state": {"method": "r²SCAN", "program": "dft", "energy_above_hull_meV_per_atom": 2, "magnetic_order": "none"}, "notes_on_the_results": {"notes": ["The same calculation in plain r²SCAN gives 23.40 eV. Part of that difference is the core's own, and alike in all of the element's crystals."]}, "run_times": {"this_property": ["HSE06 single point (10 atoms, 72 k-points): 13 s on 16 vCPUs (AMD EPYC).", "r²SCAN DFPT permittivity and Born charges with their ground state (10 atoms, 98 k-points, further k-points of its own for the field's response): 8 s on 16 vCPUs (AMD EPYC).", "pydefect, image-charge correction: 2 s on 4 vCPUs (Intel Xeon).", "HSE06 ΔSCF core-level binding energy from a ground state and a spin-polarised core-hole run (80 atoms, 9 k-points): 27 min on 16 vCPUs (AMD EPYC).", "r²SCAN single point (10 atoms, 72 k-points): 5 s on 4 vCPUs (AMD EPYC).", "r²SCAN ΔSCF core-level binding energy from a ground state and a spin-polarised core-hole run (80 atoms, 9 k-points): 67 s on 16 vCPUs (AMD EPYC).", "Together these used 7.6 vCPU-hours."]}}